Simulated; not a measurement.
{"formula": "Lu2PoO2", "space_group": "I4/mmm", "property": "spin–orbit splittings at the band edges", "method": {"name": "r²SCAN with spin–orbit coupling", "program": "dft", "known_error": "In our tests on 11 semiconductors with no atom heavier than tellurium, r²SCAN's split-off energies were typically 5% under the measured ones (in Carrier and Wei, arXiv:cond-mat/0403409), while its gaps are usually too narrow, and its spin splittings have had only one test against measurement (Sakano et al., arXiv:1205.3005)."}, "notes": ["The bands, and so the gap, were made self-consistent with spin–orbit coupling, with no atom moved.", "The crystal has an inversion, which with time reversal keeps every level twofold, so no band's spins are split.", "r²SCAN puts lutetium's filled 4f level too high, so it may form the valence top here or mix into it, where a real crystal's doesn't.", "Coordinates of k are in the reciprocal axes of the conventional cell.", "The remaining notes are on the crystal's structure and ground state.", "Nearly all the compounds of Po from which the hull is built are copies of like elements' compounds, so a missing competing phase is likelier than usual.", "With spin–orbit coupling a gap in r²SCAN is usually too narrow, so it needn't be nearer the real one than the gap without."], "caution": "The crystal's structure or ground state is in some doubt; see the notes after the results.", "structure": {"cell": {"a": 3.887, "c": 12.398}, "sites": [["Lu", "4e", 0, 0, 0.3338], ["Po", "2a", 0, 0, 0], ["O", "4d", 0, 0.5, 0.25]], "relaxed_in": "r²SCAN", "starting_structure": "a guess, made by putting other elements into another crystal's structure, with its cell estimated from like compounds, by learned potentials and a fit to DFT's volumes"}, "values": {"r²SCAN_gap_without_the_coupling_eV": 0.64, "r²SCAN_gap_with_the_coupling_eV": 0.52, "valence_top_at": "Γ", "conduction_bottom_at": "zone-boundary point k = (0.5, 0.5, 0)", "valence_spin_splitting_meV": 0, "valence_spin_splitting_coefficient_α_eV_Å": 0, "conduction_spin_splitting_meV": 0, "conduction_spin_splitting_coefficient_α_eV_Å": 0}, "ground_state": {"method": "r²SCAN", "program": "dft", "energy_above_hull_meV_per_atom": 0, "magnetic_order": "none"}, "notes_on_the_results": {"notes": ["Without the coupling, neither edge is a threefold level that lies clear of the other bands, so no split-off energy is given.", "The remaining notes are on the crystal's structure and ground state.", "Spin–orbit coupling narrows the gap in r²SCAN little, if at all. In our tests on such compounds of Pb, Bi or Po, that gap was typically 20 to 30% narrower than HSE06's, which may itself be too wide."]}, "run_times": {"this_property": ["r²SCAN+SOC single point with band energies (5 atoms, 147 k-points, with a search for the band edges over many further k-points): 51 s on 16 vCPUs (Intel Xeon)."]}}